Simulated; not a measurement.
{"property": "binding energies and charge levels of a defect pair", "host": "monoclinic ZrO₂", "formula": "ZrO2", "space_group": "P2_1/c", "defect": "Ca on a site of Zr next to Sc on a site of Zr", "symbol": "Ca_Zr–Sc_Zr", "method": "The defects' values and the gaps are calculated by DFT, and not measured. The main ones are the hybrid HSE06's, with PBE0's and r²SCAN's beside them where those were obtained. The program is the DFT code, a plane-wave PAW code, at 420 eV, with one mean-value k-point in each supercell. In every functional the cell is held at r²SCAN's lattice, and the host's sites and the distances between them are r²SCAN's. At each charge r²SCAN relaxed many starts in the small cell (sites, bonds made or broken, spins and random moves), and the best of those in the main cell. HSE06 then relaxed the best few at the charges that might be stable, with further starts where a carrier might settle on one atom. PBE0, whose gap is wider, relaxed HSE06's lowest states again. Charged cells have Kumagai and Oba's correction (Phys. Rev. B 89, 195205), by our own code, with the static permittivity. Band edges are the perfect crystal's in the same functional, a hybrid's from a coarse mesh plus r²SCAN's change to a fine one, and they aren't shifted to the measured gap. As a check of the size, r²SCAN's lowest structures were relaxed again in the large cell. There is no spin–orbit coupling, dispersion term or vibrational energy. Each run's spin is collinear and fixed. Open shells with no net spin were tried only on dangling bonds in a covalent crystal, or where some moments had turned over by themselves. Holes on separate anions were mostly tried only with parallel spins, so their net spin is undecided.", "known_error": "Against 60 measured levels of pairs, most of them in Si and none a deep one in an oxide, this method's HSE06 missed by 0.09 eV on average and by at most 0.42, so close levels or spins may be in the wrong order, and 14 of the 60 came out metastable or at or beyond a band's edge. Against 18 measured binding energies HSE06 missed by 0.21 eV on average and by at most 0.74, nearly always binding too strongly. Other functionals' values weren't checked against measurements. Levels in wide-gap oxides and nitrides are probably less sure, since they move with the share of exact exchange. The large cell moved about 95% of r²SCAN's levels and bindings by 0.09 eV or less, though it tends to move a layered host's further. Searching 61 defects again, with three times the random moves, found a lower state in HSE06 for 5 of them, by 0.2 to 0.5 eV, and at 7 of 183 stable charges.", "definitions": "The two parts are nearest neighbours of their kinds of site, and an interstitial lies beside its partner or on an atom beside it. A binding energy is the separate parts' energy less the pair's, so it's positive where they attract. At a fixed charge the parts share it in the cheapest way that their counted states allow, which may leave a hole (h⁺) or an electron (e⁻) to the crystal. At a given Fermi level each has its own stable charge, and electrons come and go at that level. A neutral defect is the lowest of its neutral state and its charged ones with their carriers given to the crystal, at the band's edge or self-trapped. Each charge has the lowest sites, shape and spin that were found for it, so a level may join states on unlike sites. Levels are thermodynamic. Stable charges, structures and unlabelled values are HSE06's. A level at or just beyond an edge is of a localised state, and may lie inside the real gap, above all where HSE06's is too narrow. Another functional's values are for the same charges, from its own valence band, and may lie outside its own gap. They're left out where no such state was obtained in it, or its lowest isn't counted. A state isn't counted if a carrier has over 30% of its weight spread on the far half of the atoms, so shallow, hydrogen-like levels are missing, and such a donor or acceptor shows as charged across the gap. Nor is one in which the host breaks down at an extreme charge, by joining its anions with more holes than the parts bring or by further atoms leaving their sites, though most that have a milder charge's shape do count, as do most pairs with v_O at +2. Such states weren't searched in full. A state's energy is its cell's less the perfect cell's, with its electrons exchanged at the valence band's top and no reservoir for its atoms. Its nearest atoms are in Å from its middle. An atom's moment is the spin in its share of the cell, which can be a neighbour's dangling bond's. A small v is a vacancy.", "notes_with_values_in_HSE06_unless_they_name_another_method": ["Some of these results are doubtful; see the notes after them."], "band_gap_eV": {"HSE06": 5.21, "PBE0": 5.97, "r2SCAN": 4.16}, "binding_energies": {"at_fixed_charge": [{"reaction": "Ca_Zr(0) + Sc_Zr(0) → Ca_Zr–Sc_Zr(0)", "binding_eV": {"HSE06": 0.85, "PBE0": 0.85, "r2SCAN": 0.69, "r2SCAN_in_the_large_cell": 0.7}}, {"reaction": "Ca_Zr(0) + Sc_Zr(-1) → Ca_Zr–Sc_Zr(-1)", "binding_eV": {"HSE06": 0.44, "PBE0": 0.44, "r2SCAN": 0.45, "r2SCAN_in_the_large_cell": 0.45}}, {"reaction": "Ca_Zr(-2) + Sc_Zr(-1) → Ca_Zr–Sc_Zr(-3)", "binding_eV": {"HSE06": -0.29, "PBE0": -0.29, "r2SCAN": -0.29, "r2SCAN_in_the_large_cell": -0.29}}], "by_fermi_level_in_HSE06": [{"fermi_level": "the host's own trapped hole's", "reaction": "Ca_Zr(0) + Sc_Zr(+1) + e⁻ → Ca_Zr–Sc_Zr(0)", "doubt": "Undecided, since in HSE06 it would move by -2.0 eV with the rearranged states that aren't counted.", "binding_eV": {"HSE06": 0.68}}, {"fermi_level": "mid-gap", "reaction": "Ca_Zr(-2) + Sc_Zr(-1) → Ca_Zr–Sc_Zr(-3)", "binding_eV": {"HSE06": -0.29}}, {"fermi_level": "the conduction band's bottom", "reaction": "Ca_Zr(-2) + Sc_Zr(-1) → Ca_Zr–Sc_Zr(-3)", "binding_eV": {"HSE06": -0.29}}], "between_neutral_defects_in_HSE06": {"binding_eV": {"HSE06": 0.85}, "with_their_carriers_in_the_crystal": []}, "further_apart_in_r2SCAN": {"charge": -3, "about": "Some pairings beyond nearest neighbours, on the nearest pair's kinds of site, each relaxed once at its spin, with no search. A negative energy means that it's bound more strongly.", "pairings": [{"sites_apart_Å": 4.56, "energy_above_the_nearest_pair_eV": {"r2SCAN": -0.06}}]}}, "stable_charges_in_HSE06": [0, -1, -3], "charge_transition_levels": [{"transition": "(0/-1)", "above_valence_band_eV": {"HSE06": 1.0, "PBE0": 1.37, "r2SCAN": 0.33, "r2SCAN_in_the_large_cell": 0.32}, "below_conduction_band_in_HSE06_eV": 4.21}, {"transition": "(-1/-3)", "above_valence_band_eV": {"HSE06": 1.62, "PBE0": 2.01, "r2SCAN": 0.86, "r2SCAN_in_the_large_cell": 0.87}, "below_conduction_band_in_HSE06_eV": 3.59}], "levels_of_metastable_charges_between": [{"transition": "(-1/-2)", "above_valence_band_eV": {"HSE06": 1.94, "r2SCAN": 1.06}, "below_conduction_band_in_HSE06_eV": 3.27}, {"transition": "(-2/-3)", "above_valence_band_eV": {"HSE06": 1.31, "r2SCAN": 0.65}, "below_conduction_band_in_HSE06_eV": 3.9}], "parts_alone": {"Ca_Zr": {"stable_charges_in_HSE06": [0, -2], "charge_transition_levels": [{"transition": "(0/-2)", "above_valence_band_eV": {"HSE06": 1.26, "PBE0": 1.64, "r2SCAN": 0.49, "r2SCAN_in_the_large_cell": 0.5}, "below_conduction_band_in_HSE06_eV": 3.95}], "levels_of_metastable_charges_between": [{"transition": "(0/-1)", "above_valence_band_eV": {"HSE06": 1.67, "PBE0": 2.05, "r2SCAN": 0.75, "r2SCAN_in_the_large_cell": 0.77}, "below_conduction_band_in_HSE06_eV": 3.54}, {"transition": "(-1/-2)", "above_valence_band_eV": {"HSE06": 0.85, "PBE0": 1.23, "r2SCAN": 0.23, "r2SCAN_in_the_large_cell": 0.24}, "below_conduction_band_in_HSE06_eV": 4.36}]}, "Sc_Zr": {"stable_charges_in_HSE06": [1, 0, -1], "charge_transition_levels": [{"transition": "(+1/0)", "above_valence_band_eV": {"HSE06": 0.34, "PBE0": 0.73}, "below_conduction_band_in_HSE06_eV": 4.87}, {"transition": "(0/-1)", "above_valence_band_eV": {"HSE06": 0.58, "PBE0": 0.97, "r2SCAN": 0.08, "r2SCAN_in_the_large_cell": 0.07}, "below_conduction_band_in_HSE06_eV": 4.62}]}}, "states": [{"method": "HSE06", "charge": 0, "stable_for_fermi_levels_eV": [0.0, 1.0], "net_spin_μB": 1, "structure": "One O lies between the sites, with 1 O at 1.31 Å, 1 Sc at 2.29 Å and 1 Ca at 2.36 Å. One Sc lies on a 7-fold site of Zr, with 7 O at 2.08 to 2.29 Å. One Ca lies on a 7-fold site of Zr, with 7 O at 2.17 to 2.47 Å. A 3-fold site of O is empty, 1.16 Å from the O, 2.25 Å from the Sc and 2.25 Å from the Ca. Its largest moments, in μB, are 0.48 on O and 0.38 on O.", "energy_eV": {"HSE06": 4427.213}, "of_which_Kumagai_Oba_correction_eV": 0, "nearest_atoms": ["O 0.18 0.31 -0.61", "Sc -1.76 1.24 0.20", "Ca 1.42 -1.64 -0.12", "O 0.21 -0.28 -1.78", "O -3.19 2.32 1.24", "O -0.42 2.71 -0.49", "O -0.77 1.76 2.02", "O -2.76 2.25 -1.42", "O -2.37 -0.33 -1.17", "O 2.13 -3.06 1.36", "O -0.55 -2.53 -0.55", "O 2.55 -3.09 -1.44", "O -2.70 -0.39 1.46", "O 2.36 -0.30 1.52", "Zr 0.97 0.83 2.58", "O 2.92 -0.25 -1.31", "O -0.25 -0.75 3.09", "Zr 1.91 0.84 -2.86", "O 1.98 2.30 1.23", "O 0.12 1.91 -3.15"], "next_state_found": {"method": "HSE06", "higher_by_eV": {"HSE06": 0.11}, "net_spin_μB": 1, "structure": "One O lies between the sites, with 1 O at 1.31 Å, 1 Sc at 2.20 Å and 1 Ca at 2.78 Å. One Sc lies 0.33 Å from a 7-fold site of Zr, with 7 O at 2.03 to 2.22 Å. One Ca lies on a 7-fold site of Zr, with 7 O at 2.19 to 2.78 Å. A 3-fold site of O is empty, 1.23 Å from the O, 2.31 Å from the Sc and 2.15 Å from the Ca. Its largest moments, in μB, are 0.51 on O and 0.39 on O."}}, {"method": "HSE06", "charge": -1, "stable_for_fermi_levels_eV": [1.0, 1.62], "net_spin_μB": 0, "structure": "One Ca lies on a 7-fold site of Zr, with 7 O at 2.22 to 2.51 Å. One O lies between the sites, with 1 O at 1.44 Å, 1 Sc at 2.14 Å, 1 Zr at 2.34 Å and 1 Ca at 2.51 Å. One Sc lies on a 7-fold site of Zr, with 7 O at 2.09 to 2.23 Å. A 3-fold site of O is empty, 2.03 Å from the Ca, 1.51 Å from the O and 2.27 Å from the Sc.", "energy_eV": {"HSE06": 4428.209}, "of_which_Kumagai_Oba_correction_eV": 0.18, "nearest_atoms": ["Ca -1.69 1.16 0.29", "O 0.35 0.23 -0.82", "Sc 1.32 -1.54 -0.12", "O 0.39 -0.70 -1.93", "O -0.57 -2.43 -0.34", "O 1.93 -2.90 1.36", "O 2.34 -2.96 -1.29", "O -0.49 2.90 -0.39", "O 2.12 -0.30 1.54", "O 2.86 -0.27 -1.09", "O -2.49 -0.38 -1.15", "O -0.85 1.87 2.31", "Zr 0.83 0.90 2.72", "Zr 1.67 0.87 -2.65", "O -3.35 2.41 1.43", "O -2.90 2.34 -1.36", "O -2.89 -0.41 1.62", "O -0.39 -0.71 3.21", "O -0.06 1.93 -3.01", "O 2.35 2.33 -1.27", "O 1.86 2.36 1.36"], "next_state_found": {"method": "HSE06", "higher_by_eV": {"HSE06": 0.1}, "net_spin_μB": 0, "structure": "One Ca lies on a 7-fold site of Zr, with 6 O at 2.21 to 2.37 Å. One Sc lies on a 7-fold site of Zr, with 7 O at 2.07 to 2.26 Å. Those two atoms are 3.62 Å apart. Of the host's other atoms, these have drawn together: O–O from 2.80 to 1.45 Å."}}, {"method": "HSE06", "charge": -2, "stable_for_fermi_levels_eV": null, "net_spin_μB": 1, "structure": "One Ca lies on a 7-fold site of Zr, with 7 O at 2.21 to 2.43 Å. One Sc lies on a 7-fold site of Zr, with 7 O at 2.04 to 2.52 Å. Those two atoms are 4.00 Å apart. Its largest moments, in μB, are 0.62 on O and 0.35 on O.", "energy_eV": {"HSE06": 4430.148}, "of_which_Kumagai_Oba_correction_eV": 0.537}, {"method": "HSE06", "charge": -3, "stable_for_fermi_levels_eV": [1.62, 5.21], "net_spin_μB": 0, "structure": "One Ca lies on a 7-fold site of Zr, with 7 O at 2.21 to 2.42 Å. One Sc lies on a 7-fold site of Zr, with 7 O at 2.07 to 2.37 Å. Those two atoms are 4.01 Å apart.", "energy_eV": {"HSE06": 4431.454}, "of_which_Kumagai_Oba_correction_eV": 1.046, "nearest_atoms": ["Ca -0.21 -1.49 1.32", "Sc 0.21 1.49 -1.32", "O -1.52 0.39 -1.63", "O -0.98 3.01 -0.55", "O 1.02 0.12 0.07", "O -0.56 2.19 -3.23", "O 1.80 2.62 -2.31", "O -2.10 -0.40 0.97", "O -1.44 -3.19 2.10", "O 0.54 0.04 2.84", "O 1.34 -0.09 -2.56", "O -1.03 -2.27 -0.71", "O 1.47 -2.75 0.25", "O 1.39 2.63 0.39", "O 1.00 -2.67 3.06"], "next_state_found": {"method": "HSE06", "higher_by_eV": {"HSE06": 0.07}, "net_spin_μB": 0, "structure": "One Ca lies on a 7-fold site of Zr, with 7 O at 2.21 to 2.44 Å. One Sc lies on a 7-fold site of Zr, with 7 O at 1.96 to 2.45 Å. Those two atoms are 3.88 Å apart."}}], "search": {"charges_tried": [-5, -4, -3, -2, -1, 0, 1], "r2SCAN_relaxations_in_the_small_cell": 429, "r2SCAN_relaxations_in_the_main_cell": 39, "HSE06_relaxations": 43}, "host_crystal": {"lattice": "relaxed in r²SCAN", "primitive_cell_Å": ["5.1540 0.0000 -0.0098", "0.0000 5.2256 0.0000", "-0.8618 0.0000 5.2606"], "atoms_Å": ["Zr 0.9036 0.2201 1.5249", "Zr 3.3885 5.0055 3.7259", "Zr 3.8195 2.8328 1.0956", "Zr 0.4727 2.3927 4.1552", "O -0.1904 3.8812 2.7459", "O 4.4826 1.3444 2.5049", "O 4.0516 1.2684 5.1352", "O 0.2405 3.9572 0.1156", "O 1.6574 0.8734 3.4432", "O 2.6348 4.3522 1.8076", "O 2.2039 3.4861 4.4379", "O 2.0883 1.7394 0.8129"], "static_permittivity_in_r2SCAN_xx_yy_zz": [22.5, 21.0, 16.8], "supercells": {"small": {"atoms": 72, "nearest_image_Å": 9.6}, "main": {"atoms": 144, "nearest_image_Å": 12.5, "matrix": [[-1, -2, -1], [1, -2, 1], [-2, 1, 1]], "k_point": [0.23, -0.23, 0.208]}, "large": {"atoms": 288, "nearest_image_Å": 16}}}, "notes_on_the_results": {"notes_with_values_in_HSE06_unless_they_name_another_method": ["Ca_Zr–Sc_Zr(0) has more of the host's atoms off their sites than at -3, so its further carriers may be held by the rearranged host as much as by the defect.", "Ca_Zr–Sc_Zr(-1) has more of the host's atoms off their sites than at -3, so its further carriers may be held by the rearranged host as much as by the defect.", "Ca_Zr–Sc_Zr(+1) has a state in which atoms of the host have joined or left their sites to take the further holes, which isn't counted. It would lie under the less positive charges for a Fermi level below 0.74 eV.", "Ca_Zr(0) has more of the host's atoms off their sites than at -2, so its further carriers may be held by the rearranged host as much as by the defect.", "Ca_Zr(+1) has a state in which atoms of the host have joined or left their sites to take the further holes, which isn't counted. It would lie under the less positive charges for a Fermi level below 0.85 eV.", "Ca_Zr(+2) has a state in which atoms of the host have joined or left their sites to take the further holes, which isn't counted. It would lie under the less positive charges for a Fermi level below 0.83 eV.", "Sc_Zr(+1) has a state in which atoms of the host have joined or left their sites to take the further holes, which isn't counted. It would lie under the less positive charges for a Fermi level below 1.00 eV. The state that is given lies 1.08 eV above it.", "Sc_Zr(+2) has a state in which atoms of the host have joined or left their sites to take the further holes, which isn't counted. It would lie under the less positive charges for a Fermi level below 0.79 eV.", "In HSE06 the host traps a hole by itself, 0.17 eV from the band's edge, so a further one that a defect holds no more than 0.05 eV deeper isn't counted."]}, "run_times": ["search of many r²SCAN relaxations, four at a time, in the small cell, 10 runs (72 atoms): 651 to 1,959 s each on 16 vCPUs (AMD EPYC).", "r²SCAN relaxation, in the main cell, 41 runs: 39 to 345 s each on 8 vCPUs (AMD EPYC, Intel Xeon).", "HSE06 band edges, in the primitive cell (12 atoms): 15 s on 32 vCPUs (AMD EPYC).", "r²SCAN band edges, in the primitive cell, 2 runs (12 atoms): 4 to 33 s each on 32 vCPUs (AMD EPYC).", "HSE06 relaxation, in the main cell, 44 runs: 6 to 31 s each on one H100.", "r²SCAN relaxation, in the large cell, 4 runs: 4 to 9 s each on one H100.", "PBE0 relaxation, in the main cell, 4 runs: 5 to 12 s each on one H100.", "PBE0 band edges, in the primitive cell (12 atoms): 13 s on 32 vCPUs (AMD EPYC)."]}